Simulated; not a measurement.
{"formula": "Gd2SnI2", "space_group": "P-3m1", "property": "orbital make-up of the electronic states", "method": {"name": "r²SCAN+rVV10, with Löwdin's projections of the states", "program": "our DFT code", "known_error": "In our tests on 61 crystals, our DFT code and VASP agreed within 0.05 eV on a centre and 1 point on a share nine times in ten, but another choice of orbitals often changes a share by 10 to 60% of itself, and typically moves a centre by 0.1 eV, or by 0.3 for an early metal's d and 0.7 for a metal's p."}, "notes": ["Our DFT code projects the states on free atoms' orbitals, made orthogonal by Löwdin's method, and our own script averages over energy, so counts and shares are approximate.", "A shell's centre is the mean energy of the middle 80% of its filled states, over all its element's atoms, and its marks are the means around their 10% and 90% points. Its count includes its share of the bonds, so a formally empty shell has one too.", "r²SCAN puts Gd's filled 4f states about 3 eV too high, and its empty ones too low.", "Energies are from the valence-band top, and states are counted down to −12 eV, or −17 for Gd 5d, Sn 5s, Sn 5p and I 5p. A shell may have gaps between its marks, so its centre is a mean and needn't be a level. Weight in a distant band can pull a mark far out, and the centre too.", "The shares of the highest filled and the lowest empty state are means over any states that are degenerate with them. Those within 0.3 eV can differ, since a flatter band nearby can outweigh that state.", "The rest of the states lies in shells that aren't named, such as most elements' outer s, or in no orbital, as between the atoms. Most metals' empty p shells aren't projected on, so their neighbours' counts and shares take in part of that weight.", "The d shell of Gd is wide enough to take in part of the neighbours' states, so its weight in the filled states can be too high.", "These states are calculated without spin–orbit coupling, which would split Gd 4f, I 5p and Sn 5p, and could mix or swap the make-up of the band edges.", "The remaining notes are on the crystal's structure and ground state.", "With spin–orbit coupling a gap in r²SCAN+rVV10 is usually too narrow, so it needn't be nearer the real one than the gap without.", "r²SCAN+rVV10 can choose the wrong magnetic order, or give one to a crystal that really has none."], "caution": "The crystal's structure or ground state is in some doubt; see the notes after the results.", "structure": {"cell": {"a": 4.399, "c": 10.733}, "sites": [["Gd", "2d", "1/3", "2/3", 0.1601], ["Sn", "1a", 0, 0, 0], ["I", "2d", "1/3", "2/3", 0.6597]], "relaxed_in": "r²SCAN+rVV10", "starting_structure": "a calculated one, made by putting other elements into a structure from the Materials Project or the Crystallography Open Database and relaxing it with the learned potential PET-OMat"}, "values": {"filled_shells": {"Gd 5d": {"electrons_per_atom": 1.9, "centre_eV": -2.52, "lower_mark_eV": null, "upper_mark_eV": -0.5}, "Gd 4f": {"electrons_per_atom": 7.1, "centre_eV": -5.78, "lower_mark_eV": -5.8, "upper_mark_eV": -5.8}, "Sn 5s": {"electrons_per_atom": 1.4, "centre_eV": -6.88, "lower_mark_eV": -7.4, "upper_mark_eV": -5.4}, "Sn 5p": {"electrons_per_atom": 3.2, "centre_eV": -1.25, "lower_mark_eV": -2.8, "upper_mark_eV": -0.5}, "I 5p": {"electrons_per_atom": 5.3, "centre_eV": -3.84, "lower_mark_eV": -4.7, "upper_mark_eV": -3.0}}, "shares_within_0.3_eV_of_the_valence_band_top_percent": {"Gd 5d": 45, "Sn 5p": 40, "I 5p": 8, "Gd 4f": 6, "the rest": 1}, "shares_within_0.3_eV_of_the_conduction_band_bottom_percent": {"Gd 5d": 85, "I 5p": 5, "Sn 5p": 4, "Gd 4f": 3, "the rest": 4}, "shares_of_the_highest_filled_state_percent": {"Sn 5p": 39, "Gd 5d": 38, "I 5p": 13, "Gd 4f": 8, "the rest": 1}, "shares_of_the_lowest_empty_state_percent": {"Gd 5d": 91, "I 5p": 3, "Sn 5p": 1, "Gd 4f": 1, "the rest": 4}}, "ground_state": {"method": "r²SCAN+rVV10", "program": "our DFT code", "energy_above_hull_meV_per_atom": 0, "magnetic_order": "antiferromagnetic"}, "notes_on_the_results": {"notes": ["Part of Gd 5d lies far down, among the s bands, which pull its lower mark down to −7.6 eV, so that isn't given as a value.", "The remaining notes are on the crystal's structure and ground state.", "In r²SCAN+rVV10, a gap as narrow as this crystal's is often half the real one, or less."]}, "run_times": {"this_property": ["Our DFT code, r²SCAN+rVV10 single point with density of states (5 atoms, 192 k-points, 1,350-point k-mesh for the density of states, spin-polarised): 38 s on 16 vCPUs (AMD EPYC)."]}}